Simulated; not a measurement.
{"material": "amorphous SiO₂/largely crystalline HfO₂ with an oxide layer of 75% Nd and 25% Dy", "family": "dipole layers between amorphous silica and largely crystalline hafnia", "design": {"dopant": "Dy", "codopant": "Nd", "share": 75}, "added_cations_1e14_per_cm2": {"Dy": 1.81, "Nd": 5.44}, "method": "Learned potentials made this structure. NEP89 quenched the two films, and PET-MAD relaxed them, and then, with every mass set to 25 u, melted the middle of the stack at 5000 K, held it at 3200 K for 4.5 ps, cooled it to 1400 K in 9 ps and then to 100 K, and relaxed it. r²SCAN in our DFT code at 500 eV (PAW, Γ point, dipole correction) then relaxed it for up to 12 steps, towards 0.12 eV/Å. Atoms tagged 0 stayed where the potentials put them, and those tagged 2 moved as one body. The undoped stacks' and crystalline oxides' values were calculated beforehand in our DFT code, with the same PAW files. A threshold shift is the vacuum step of a blank, which is the same stack with a layer of HfO₂, less this stack's. The learned potential is poor for open 4f shells, so it melted Y in place of Dy, and only the DFT relaxation tells the two apart. There Dy is trivalent, with its 4f electrons held in the core, so their levels are left out of the gap. The learned potential is poor for open 4f shells, so it melted La in place of Nd, and only the DFT relaxation tells the two apart. There Nd is trivalent, with its 4f electrons held in the core, so their levels are left out of the gap.", "check_against_measurements": "This method missed its check: for six elements, differences between mean shifts were 0.32 V off, where 0.25 was allowed and predicting no change gives 0.44. That supports a large change's direction, and not its size. The other quantities are unchecked. Measured with Dy alone, in other stacks: about −0.25 V from a 1 nm cap, of which an unknown share reached the interface (Van Elshocht et al., Journal of Vacuum Science and Technology B 27, 209, 2009). No measured shift was compared for Nd.", "limits": "There is no silicon channel, gate metal or fixed charge, and the layer was put at the interface by hand. The potentials have no explicit long-range electrostatics. PET-MAD's energies favour large dipoles more than r²SCAN's do, so it probably exaggerates differences between layers. The slab's free faces can set its gap. The melt's height is fixed by an assumed volume for each oxide, which the added thickness mostly repeats.", "note": "This is one small glass. Its step scatters from glass to glass by 0.6 to 1.2 V, depending on the layer, so only the mean of many is a prediction. A state's shares are as our DFT code divides it among the atoms, and another division would give other shares.", "caution": "Some of these results are doubtful; see the notes after them.", "zero_of_the_shifts": "The blank only adds HfO₂ to HfO₂, which should shift nothing, yet its vacuum step lies 0.26 ± 0.05 V from that of the stack with no layer, for an unknown cause. So the zero of these shifts is unsure by about that much, and those from the blank were mostly more negative than the measured ones.", "threshold_shift_of_all_cells_V": {"mean": -0.584, "standard_error": 0.072, "cells": 128, "mean_from_the_stack_with_no_layer": -0.319}, "r2SCAN": {"vacuum_step_hafnia_less_silica_eV": -0.386, "slab_gap_eV": 3.931, "highest_filled_state_shares": {"O": 0.95, "Si": 0.0, "Hf": 0.05, "Nd": 0.0, "Dy": 0.0}, "lowest_empty_state_shares": {"O": 0.5, "Si": 0.03, "Hf": 0.4, "Nd": 0.06, "Dy": 0.01}, "threshold_shift_V": -0.361, "largest_force_left_eV_per_angstrom": 0.914, "dopants": {"Dy": {"effective_coordination_number": 6.35, "oxygen_bond_angstrom": 2.312, "share_of_its_oxygens_on_Si": 0.45, "share_of_its_oxygens_on_Hf": 0.55}, "Nd": {"effective_coordination_number": 5.24, "oxygen_bond_angstrom": 2.377, "share_of_its_oxygens_on_Si": 0.48, "share_of_its_oxygens_on_Hf": 0.52}}, "Si_O_Si_bridges": 41, "oxygens_on_one_Si": 14, "O_O_bonds": 0}, "structure_from_the_learned_potentials": {"cell_angstrom": [10.5, 10.5, 29.0], "elements": "O Si Si O Si Si O O O O O O O O Si Si O Si O O Si O Si O O O O O O O O O Si Si Si Si O Si O O O O O O O O O Si Si Si O O Si O Si Si Si O O Si O Si O O O O O O O O Si O O O O Hf O Hf Hf O O Hf O O Hf O O O O O O O O O Hf O O O O Hf Hf O Hf Hf Hf O O Hf O Hf O O Hf Hf Hf O Hf O Hf Hf O Hf O O O O O O O O O O O O Hf O O Hf O O Hf Hf O O O O O Nd O O Nd Dy O Nd O O Nd O O Nd Nd O O Dy", "tags": "00111101010010011110101010000111100000111001111110000100010111100000100121211221211121122222111212121221122221222221121211111112212111122221121211111111111111111111", "positions_angstrom": [[3.792, 8.636, 7.654], [7.759, 6.128, 5.921], [9.877, 0.564, 10.623], [6.362, 7.793, 15.509], [0.079, 8.677, 8.966], [1.983, 9.704, 10.887], [2.529, 9.743, 5.725], [3.687, 4.797, 9.763], [0.84, 8.974, 7.528], [9.659, 7.33, 9.036], [9.82, 1.981, 8.056], [0.315, 0.647, 6.036], [1.222, 8.5, 10.124], [5.934, 2.507, 5.63], [5.158, 8.145, 8.395], [5.842, 9.395, 10.982], [8.17, 2.014, 16.226], [3.211, 1.1, 9.058], [6.248, 6.024, 13.563], [5.305, 6.587, 8.013], [9.623, 0.044, 13.411], [7.894, 6.068, 7.532], [5.397, 6.731, 14.788], [7.062, 10.428, 5.584], [6.279, 2.527, 10.127], [6.581, 5.103, 5.472], [7.075, 1.338, 7.782], [5.059, 8.904, 5.347], [7.426, 7.683, 5.512], [5.083, 8.329, 9.991], [6.632, 8.312, 11.987], [6.492, 10.442, 9.928], [10.033, 3.17, 9.229], [0.003, 4.905, 6.059], [1.467, 10.311, 6.809], [2.9, 5.617, 5.854], [6.392, 8.9, 7.652], [5.436, 4.038, 5.938], [1.068, 3.693, 9.411], [8.235, 0.103, 14.345], [9.625, 2.19, 10.504], [0.161, 3.307, 5.906], [8.515, 2.015, 5.733], [8.449, 7.507, 13.439], [2.549, 9.459, 12.356], [0.952, 0.466, 11.033], [3.035, 2.277, 10.171], [7.573, 1.62, 14.791], [6.126, 1.331, 9.089], [7.073, 1.446, 6.164], [10.377, 5.223, 7.658], [4.625, 1.343, 8.362], [3.629, 8.592, 6.018], [9.022, 4.486, 9.446], [6.535, 8.962, 6.013], [9.963, 1.967, 6.436], [4.356, 5.309, 8.277], [1.919, 3.939, 11.896], [9.2, 5.596, 5.338], [2.422, 3.794, 10.355], [3.209, 10.268, 9.994], [7.31, 6.87, 12.535], [9.684, 9.992, 9.406], [1.372, 5.433, 5.386], [4.016, 4.548, 5.267], [2.956, 5.472, 7.479], [5.168, 4.098, 7.553], [2.117, 0.875, 7.883], [0.034, 1.308, 13.88], [3.246, 7.139, 5.446], [9.157, 5.873, 8.511], [8.985, 0.18, 11.906], [4.392, 7.602, 23.733], [7.954, 6.308, 19.398], [0.894, 10.416, 23.689], [6.243, 0.055, 19.5], [0.166, 1.197, 18.465], [0.894, 3.796, 22.198], [4.394, 9.048, 22.211], [1.489, 6.865, 13.618], [6.146, 5.211, 21.717], [2.705, 3.386, 19.577], [5.216, 6.622, 18.586], [9.665, 9.155, 17.919], [4.393, 3.795, 22.201], [2.572, 7.849, 18.333], [2.61, 10.381, 17.404], [6.146, 10.461, 21.727], [0.893, 5.162, 23.674], [7.891, 10.415, 23.688], [7.896, 5.162, 23.674], [2.644, 5.21, 21.718], [0.813, 3.893, 20.092], [9.618, 7.05, 16.293], [2.683, 10.049, 19.398], [7.891, 2.358, 23.729], [8.03, 1.194, 19.41], [7.891, 7.602, 23.732], [5.805, 1.669, 18.27], [6.142, 6.458, 23.304], [9.628, 10.412, 19.525], [4.391, 2.356, 23.732], [0.894, 9.049, 22.214], [2.512, 8.511, 14.109], [10.19, 7.358, 14.372], [2.644, 2.681, 21.916], [9.644, 7.935, 21.922], [7.893, 9.049, 22.212], [9.642, 10.462, 21.732], [6.21, 5.17, 19.55], [6.142, 7.935, 21.921], [2.643, 10.462, 21.729], [9.643, 6.456, 23.304], [9.642, 1.214, 23.313], [2.643, 6.457, 23.304], [7.803, 9.232, 19.97], [10.467, 5.071, 16.468], [0.893, 2.358, 23.728], [7.622, 2.704, 18.093], [6.143, 1.21, 23.31], [9.807, 5.295, 14.493], [0.722, 7.94, 17.49], [0.82, 3.502, 15.475], [4.563, 5.791, 15.811], [0.887, 9.337, 20.039], [6.456, 4.256, 17.839], [7.881, 3.82, 20.04], [9.642, 2.683, 21.918], [4.397, 10.414, 23.686], [3.921, 10.008, 14.744], [4.394, 5.161, 23.674], [4.471, 9.507, 20.056], [0.179, 6.2, 18.422], [4.494, 3.382, 13.15], [3.524, 6.245, 17.61], [9.644, 5.21, 21.716], [6.141, 2.682, 21.917], [7.892, 3.797, 22.199], [2.644, 7.936, 21.921], [4.512, 4.01, 20.131], [9.57, 5.036, 19.595], [2.643, 1.212, 23.311], [9.367, 4.0, 17.797], [0.893, 7.602, 23.733], [3.022, 1.522, 19.31], [7.906, 2.692, 13.604], [2.936, 4.393, 17.906], [7.505, 7.899, 17.759], [6.021, 9.655, 17.721], [1.171, 8.714, 15.649], [0.89, 1.181, 16.39], [4.488, 0.792, 16.671], [10.485, 9.218, 13.504], [3.603, 1.318, 13.138], [1.748, 6.121, 16.318], [4.29, 7.568, 13.948], [6.402, 3.778, 11.964], [3.14, 2.105, 15.372], [5.214, 10.309, 12.162], [10.206, 3.536, 13.179], [2.938, 4.353, 14.697], [6.011, 1.146, 14.857], [7.634, 5.745, 11.475], [6.025, 9.508, 14.099]]}, "structure_after_r2SCAN": {"cell_angstrom": [10.5, 10.5, 29.0], "elements": "O Si Si O Si Si O O O O O O O O Si Si O Si O O Si O Si O O O O O O O O O Si Si Si Si O Si O O O O O O O O O Si Si Si O O Si O Si Si Si O O Si O Si O O O O O O O O Si O O O O Hf O Hf Hf O O Hf O O Hf O O O O O O O O O Hf O O O O Hf Hf O Hf Hf Hf O O Hf O Hf O O Hf Hf Hf O Hf O Hf Hf O Hf O O O O O O O O O O O O Hf O O Hf O O Hf Hf O O O O O Nd O O Nd Dy O Nd O O Nd O O Nd Nd O O Dy", "tags": "00111101010010011110101010000111100000111001111110000100010111100000100121211221211121122222111212121221122221222221121211111112212111122221121211111111111111111111", "positions_angstrom": [[3.792, 8.636, 7.654], [7.759, 6.128, 5.921], [9.881, 0.619, 10.485], [7.026, 7.545, 15.052], [0.085, 8.675, 8.957], [1.981, 9.731, 10.856], [2.529, 9.743, 5.725], [3.724, 4.791, 9.752], [0.84, 8.974, 7.528], [9.676, 7.335, 8.996], [9.82, 1.981, 8.056], [0.315, 0.647, 6.036], [1.222, 8.506, 10.125], [5.934, 2.507, 5.63], [5.158, 8.145, 8.395], [6.051, 9.363, 10.941], [8.435, 2.279, 15.665], [3.216, 1.097, 9.05], [6.766, 6.006, 13.016], [5.305, 6.587, 8.013], [9.418, 0.105, 13.168], [7.894, 6.068, 7.532], [5.946, 6.605, 14.302], [7.062, 10.428, 5.584], [6.259, 2.476, 10.064], [6.581, 5.103, 5.472], [7.075, 1.338, 7.782], [5.059, 8.904, 5.347], [7.426, 7.683, 5.512], [5.138, 8.356, 9.997], [7.108, 8.38, 11.719], [6.552, 10.432, 9.85], [10.118, 3.216, 9.179], [0.003, 4.905, 6.059], [1.467, 10.311, 6.809], [2.9, 5.617, 5.854], [6.392, 8.9, 7.652], [5.436, 4.038, 5.938], [1.161, 3.713, 9.33], [8.067, 0.281, 14.077], [9.757, 2.263, 10.463], [0.161, 3.307, 5.906], [8.515, 2.015, 5.733], [9.188, 6.756, 12.016], [2.596, 9.606, 12.322], [0.929, 0.464, 10.959], [3.045, 2.259, 10.186], [7.548, 1.875, 14.384], [6.121, 1.284, 9.056], [7.073, 1.446, 6.164], [10.377, 5.223, 7.658], [4.625, 1.343, 8.362], [3.629, 8.592, 6.018], [9.097, 4.497, 9.475], [6.535, 8.962, 6.013], [9.963, 1.967, 6.436], [4.356, 5.309, 8.277], [1.968, 3.999, 11.854], [9.2, 5.596, 5.338], [2.476, 3.8, 10.323], [3.228, 10.267, 9.973], [7.592, 6.827, 11.722], [9.696, 10.015, 9.302], [1.372, 5.433, 5.386], [4.016, 4.548, 5.267], [2.956, 5.472, 7.479], [5.168, 4.098, 7.553], [2.117, 0.875, 7.883], [-0.082, 1.263, 13.672], [3.246, 7.139, 5.446], [9.157, 5.873, 8.511], [8.851, 0.311, 11.662], [4.779, 7.76, 23.009], [8.346, 6.474, 18.677], [1.281, 10.574, 22.964], [6.645, 0.098, 18.722], [0.461, 1.532, 17.929], [1.281, 3.954, 21.474], [4.781, 9.206, 21.487], [1.783, 6.991, 12.952], [6.533, 5.369, 20.992], [3.065, 3.428, 18.822], [5.604, 6.789, 17.868], [10.082, 9.528, 17.134], [4.78, 3.953, 21.476], [3.017, 7.949, 17.764], [2.498, 10.259, 16.886], [6.533, 10.619, 21.002], [1.28, 5.32, 22.949], [8.278, 10.573, 22.963], [8.283, 5.321, 22.949], [3.031, 5.368, 20.993], [1.232, 4.062, 19.38], [10.102, 7.274, 15.64], [3.018, 10.034, 18.777], [8.278, 2.516, 23.005], [8.349, 1.318, 18.816], [8.278, 7.76, 23.008], [6.18, 1.764, 17.654], [6.53, 6.616, 22.579], [9.997, 10.647, 18.853], [4.779, 2.514, 23.007], [1.281, 9.208, 21.489], [2.927, 8.389, 13.84], [10.422, 7.285, 13.563], [3.031, 2.839, 21.192], [10.031, 8.093, 21.197], [8.28, 9.207, 21.488], [10.029, 10.62, 21.007], [6.587, 5.386, 18.847], [6.53, 8.093, 21.196], [3.03, 10.62, 21.005], [10.03, 6.614, 22.579], [10.029, 1.372, 22.588], [3.03, 6.615, 22.579], [8.22, 9.334, 19.212], [10.921, 5.302, 15.93], [1.28, 2.516, 23.004], [7.969, 2.883, 17.537], [6.53, 1.368, 22.586], [10.012, 5.355, 14.124], [1.204, 8.312, 16.774], [1.109, 3.634, 14.95], [5.0, 5.641, 15.207], [1.198, 9.425, 19.348], [6.754, 4.367, 17.208], [8.287, 4.018, 19.36], [10.03, 2.841, 21.193], [4.784, 10.572, 22.961], [4.12, 10.002, 14.625], [4.782, 5.319, 22.949], [4.887, 9.618, 19.311], [0.608, 6.486, 17.774], [4.646, 3.441, 12.693], [3.893, 6.324, 16.981], [10.031, 5.368, 20.992], [6.529, 2.84, 21.193], [8.279, 3.955, 21.474], [3.031, 8.094, 21.197], [4.819, 4.175, 19.372], [9.999, 5.26, 18.899], [3.03, 1.37, 22.587], [9.745, 4.245, 17.148], [1.28, 7.76, 23.008], [3.45, 1.55, 18.368], [7.913, 2.85, 13.134], [3.108, 4.491, 17.166], [8.152, 8.059, 17.075], [6.483, 9.771, 16.82], [1.434, 8.984, 14.921], [1.056, 1.31, 15.797], [4.542, 1.005, 16.3], [9.966, 9.153, 13.238], [4.016, 1.245, 12.855], [2.314, 6.495, 15.567], [4.869, 7.655, 13.664], [6.514, 3.982, 11.576], [3.24, 2.109, 14.916], [5.468, 10.17, 12.202], [10.291, 3.496, 12.926], [3.206, 4.38, 14.146], [5.98, 1.474, 14.551], [7.117, 5.984, 10.443], [6.201, 9.514, 14.304]]}, "notes_on_the_results": {"known_limit": "Where our DFT code holds a lanthanide's 4f shell in the core, it uses pslibrary's PAW files with an added f projector. That projector was set by agreement with VASP, so a repeat in VASP isn't wholly independent. "}, "run_times": ["melt and quench of 2 cells with the learned potential PET-MAD, 64 runs (164 atoms): 2,217 to 6,336 s each on 4 vCPUs (AMD EPYC, Intel Xeon).", "r²SCAN relaxation in our DFT code, 128 runs (164 atoms): 153 to 1,060 s each on 16 vCPUs (AMD EPYC, Intel Xeon).", "HSE06 single point in our DFT code, 4 runs (164 atoms): 430 to 1,171 s each on 16 vCPUs (AMD EPYC, Intel Xeon)."]}